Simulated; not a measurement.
{"formula": "Sc3Se", "space_group": "Cmcm", "property": "plasma frequency and Fermi velocity", "method": {"name": "r²SCAN", "program": "The DFT code and BoltzTraP2 26.3.1", "known_error": "In our tests on 28 metals, its plasma frequencies missed the measured ones by 13% in the median and were mostly too high, most of all in the magnets Fe and FeSn, at 1.7 and 2.6 times the measured."}, "notes": ["BoltzTraP2 interpolated the bands from 551 irreducible k-points. The sums over the Fermi surface are at 300 K, without spin–orbit coupling. The plasma frequency is Drude's, unscreened. All electrons are taken to have one mean free path λ, which isn't calculated. Correlations that make electrons heavier are left out.", "These are the figures of the magnetic order that is given, and can change much with that order.", "The remaining notes are on the crystal's structure and ground state.", "r²SCAN can give a metal moments that are too large, or that the real one lacks, and can choose the wrong order."], "caution": "The crystal's structure or ground state is in some doubt; see the notes after the results.", "values": {"plasma_frequency_eV": 2.28, "rms_fermi_velocity_1e5_m_per_s": 2.48, "resistivity_times_mean_free_path_1e-16_ohm_m2": 24.5, "lowest_plasma_frequency_eV": 0.99, "highest_plasma_frequency_eV": 2.97, "resistivity_times_mean_free_path_along_best_axis_1e-16_ohm_m2": 15.2, "resistivity_times_mean_free_path_along_worst_axis_1e-16_ohm_m2": 113}, "structure": {"cell": {"a": 3.63, "b": 10.995, "c": 8.538}, "sites": [["Sc", "4c", 0, 0.0649, 0.25], ["Sc", "8f", 0, 0.362, 0.0441], ["Se", "4c", 0, 0.7623, 0.25]], "relaxed_in": "r²SCAN", "starting_structure": "a calculated one from the Alexandria database"}, "ground_state": {"method": "r²SCAN", "program": "dft", "energy_above_hull_meV_per_atom": 25, "magnetic_order": "antiferromagnetic", "kind_of_order_is_decided_in_this_method": false}, "notes_on_the_results": {"notes": ["The plasma frequency is 2.97 eV along a, 2.42 along c and 0.99 along b, with a root mean square of 2.28.", "The resistivity times λ is 15.2 × 10⁻¹⁶ Ω m² along a, 20.9 along c and 113 along b, with a harmonic mean of 24.5.", "The remaining notes are on the crystal's structure and ground state.", "The magnetic order is undecided, since the lowest states are too close to rank with confidence."]}, "run_times": {"this_property": ["r²SCAN single point with band energies, 5 runs (8 atoms, 576 k-points, spin-polarised): from 28 s (bands at 88 k-points) to 48 s (bands at 551 k-points) on 16 vCPUs (AMD EPYC), summing to 3.3 min.", "BoltzTraP2, band interpolation and Boltzmann transport, 3 runs (8 atoms, 12 bands): from 4 s (88 irreducible k-points) to 5 s (551 irreducible k-points) on 4 vCPUs (AMD EPYC), summing to 14 s.", "Together these used 54 vCPU-minutes."]}}